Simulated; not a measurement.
{"formula": "CsPdP2O7", "space_group": "C2", "property": "relaxed structure and formation energy", "method": {"name": "r²SCAN", "program": "dft", "known_error": "On oxides and halides in our tests, it missed measured formation enthalpies by 0.07 eV per atom and volumes by 1% on average. Its competing phases and elements may have used any of our builds. Put on one zero, their energies agreed within 0.13 meV per atom in nine of ten, but about one magnetic run in fifty ended in another state."}, "notes": ["The hull is built from a list of measured and predicted phases of these elements, in the same method. Most of those were relaxed by a learned potential and then loosely by DFT, which in a few left the potential's cell as it was.", "In our tests the cohesive energies of 22 transition metals missed by 0.4 eV per atom on average, and a compound carries its elements' errors in proportion.", "A label such as O1 counts that element's sites, in the structure's order.", "The formation energy is relative to bcc Cs, fcc Pd (ferromagnetic in r²SCAN, unlike the real metal; the moments lower that metal by about 10 meV per Pd atom), black P (measured enthalpies usually start from red P or else from white P, which lies higher) and O₂ molecules.", "Our list of phases has no other structure of this formula, so none was compared.", "Its gap is called direct or indirect in the zone of the magnetic cell, which is twice as large as the crystal's primitive cell and folds its bands.", "r²SCAN can choose the wrong magnetic order, or give one to a crystal that really has none."], "caution": "Some of these results are doubtful; see the notes after them.", "values": {"formation_energy_eV_per_atom": -1.944, "energy_above_hull_meV_per_atom": 28, "cohesive_energy_eV_per_atom": 4.8, "band_gap_eV": 1.12, "gap_is_direct": false, "least_direct_gap_eV": 1.17, "density_g_per_cm3": 3.49, "volume_Å3_per_atom": 17.88, "magnetic_order": "antiferromagnetic", "kind_of_order_is_decided_in_this_method": true, "net_moment_μB_per_formula_unit": 0.0, "dimensions_of_bonding": 3, "is_polar": true, "nearest_neighbours_Å": {"P–O": 1.51, "Pd–O": 2.02, "Cs–O": 3.14}, "neighbours": {"Cs": "8 O at 3.14 to 3.34 Å [2 more O at 3.80 Å]", "Pd": "6 O (2 at 2.02, 2 at 2.03 and 2 at 2.38 Å)", "P": "4 O at 1.51 to 1.61 Å", "O1": "2 P at 1.61 Å (133° apart)", "O2 and O3": "1 P at 1.53 to 1.55 Å, 1 Pd at 2.02 to 2.03 Å (P–O–Pd 98 to 127°) and 1 Cs at 3.16 to 3.33 Å", "O4": "1 P at 1.51 Å, 1 Pd at 2.38 Å (P–O–Pd 86°) and 2 Cs at 3.14 and 3.34 Å"}, "lowest_mixture_of_other_formulas": [{"formula": "Cs2PdP4O13", "space_group": "P-1", "share_of_atoms": 0.606, "formation_energy_eV_per_atom": -2.108, "structure_is_by_analogy": true}, {"formula": "Cs2Pd3(P2O7)2", "space_group": "Cmc2_1", "share_of_atoms": 0.348, "formation_energy_eV_per_atom": -1.935, "structure_is_from": "the Materials Project"}, {"formula": "PdO2", "space_group": "Pnnm", "share_of_atoms": 0.045, "formation_energy_eV_per_atom": -0.449, "structure_is_by_analogy": true}], "energy_above_that_mixture_meV_per_atom": 28}, "structure": {"cell": {"a": 7.245, "b": 8.639, "c": 6.285, "beta": 89.95}, "sites": [["Cs", "2a", 0, 0, 0], ["Pd", "2b", 0, 0.6474, 0.5], ["P", "4c", 0.1932, 0.3217, 0.5747], ["O", "2b", 0, 0.2481, 0.5], ["O", "4c", 0.1566, 0.4872, 0.648], ["O", "4c", 0.173, 0.8122, 0.6165], ["O", "4c", 0.2311, 0.7203, 0.2504]], "relaxed_in": "r²SCAN", "before_relaxation": {"source": "a calculated one from the Open Quantum Materials Database", "space_group": "C2", "cell": {"a": 7.265, "b": 8.617, "c": 5.62, "beta": 92.59}, "sites": [["Cs", "2a", 0, 0, 0], ["Pd", "2b", 0, 0.6238, 0.5], ["P", "4c", 0.1954, 0.2965, 0.5834], ["O", "2b", 0, 0.2161, 0.5], ["O", "4c", 0.1536, 0.4598, 0.6758], ["O", "4c", 0.1804, 0.7931, 0.6334], ["O", "4c", 0.2162, 0.6956, 0.2213]]}}, "notes_on_the_results": {"notes": ["DFT reaches this structure both by itself and after a learned potential has taken the relaxation's first steps. No distortion of lower symmetry was looked for, except any that an order of spins or orbitals brings, so the crystal may be unstable against one.", "Through its 6 O, Pd shares edges with 2 P, and corners with 2 P. Through its 4 O, P shares an edge with 1 Pd, and corners with 1 Pd and 1 P (P–O–P 133°). That count leaves out Cs.", "Without a U, the gap in r²SCAN of a compound with moments on an open d shell can be several times too narrow."]}, "run_times": {"relaxation_and_ground_state": ["The learned potential PET-MAD, first guess at the structure, which DFT may not use (11 atoms): 9 s on 4 vCPUs (AMD EPYC).", "r²SCAN single point, 8 runs (11 atoms): from 12 s (60 k-points, light settings) to 26 s (120 k-points, spin-polarised, light settings) on 4 vCPUs (Intel Xeon), summing to 2.7 min.", "r²SCAN single point, 12 runs (spin-polarised): from 8 s (22 atoms, 32 k-points, light settings) to 21 s (22 atoms, 96 k-points) on 16 vCPUs, summing to 2.5 min.", "r²SCAN relaxation, 5 runs (spin-polarised): from 8 s (11 atoms, 45 k-points, 2 steps) to 38 s (22 atoms, 60 k-points, 9 steps) on 16 vCPUs, summing to 1.8 min.", "r²SCAN single point with band energies, 3 runs (22 atoms, 96 k-points, spin-polarised): from 33 s (bands at 17 k-points) to 55 s (bands at 69 k-points) on 16 vCPUs (Intel Xeon), summing to 2.4 min.", "Together these used 2.0 vCPU-hours."]}}